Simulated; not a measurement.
{"formula": "La4Pd2Au5", "space_group": "P2/m", "property": "orbital make-up of the electronic states", "method": {"name": "r²SCAN, with Löwdin's projections of the states", "program": "our DFT code", "known_error": "In our tests on 61 crystals, our DFT code and VASP agreed within 0.05 eV on a centre and 1 point on a share nine times in ten, but another choice of orbitals often changes a share by 10 to 60% of itself, and typically moves a centre by 0.1 eV, or by 0.3 for an early metal's d and 0.7 for a metal's p."}, "notes": ["Our DFT code projects the states on free atoms' orbitals, made orthogonal by Löwdin's method, and our own script averages over energy, so counts and shares are approximate.", "A shell's centre is the mean energy of the middle 80% of its filled states, over all its element's atoms, and its marks are the means around their 10% and 90% points. Its count includes its share of the bonds, so a formally empty shell has one too.", "Energies are from the Fermi level, and states are counted down to −12 eV, or −17 for La 5d. A shell may have gaps between its marks, so its centre is a mean and needn't be a level. Weight in a distant band can pull a mark far out, and the centre too.", "Densities of states are of both spins, and are converged to about 5%, except beside narrow peaks and in dips. Those at the Fermi level are averaged over about 0.1 eV, so beside a steep edge they take in its tail.", "The rest of the states lies in shells that aren't named, such as most elements' outer s, or in no orbital, as between the atoms. Most metals' empty p shells aren't projected on, so their neighbours' counts and shares take in part of that weight.", "The d shell of La is wide enough to take in part of the neighbours' states, so its weight in the filled states and at the Fermi level can be too high.", "The f shell of La is empty in the free atom, so its count is mixed in from other states, and its weight in the filled states and at the Fermi level depends much on the projection.", "These states are calculated without spin–orbit coupling, which would split Au 5d."], "structure": {"cell": {"a": 7.515, "b": 3.955, "c": 9.124, "beta": 91.48}, "sites": [["La", "2m", 0.2464, 0, 0.6114], ["La", "2m", 0.2846, 0, 0.144], ["Pd", "2n", 0.4436, 0.5, 0.36], ["Au", "1b", 0, 0.5, 0], ["Au", "2n", 0.0758, 0.5, 0.3552], ["Au", "2n", 0.3497, 0.5, 0.8821]], "relaxed_in": "r²SCAN", "starting_structure": "a calculated one from the Alexandria database"}, "values": {"filled_shells": {"La 5d": {"electrons_per_atom": 2.1, "centre_eV": -2.79, "lower_mark_eV": -5.6, "upper_mark_eV": -0.2}, "La 4f": {"electrons_per_atom": 0.2, "centre_eV": -2.64, "lower_mark_eV": -5.3, "upper_mark_eV": -0.2}, "Pd 4d": {"electrons_per_atom": 9.3, "centre_eV": -3.24, "lower_mark_eV": -4.8, "upper_mark_eV": -2.2}, "Au 5d": {"electrons_per_atom": 9.6, "centre_eV": -4.87, "lower_mark_eV": -5.7, "upper_mark_eV": -3.6}}, "states_at_the_fermi_level_per_eV_per_atom": 0.63, "mean_states_per_eV_per_atom_in_ranges_from_the_fermi_level": {"−1.5 to 0 eV": 0.38, "−0.3 to 0 eV": 0.55, "0 to 0.3 eV": 0.71, "0 to 1.5 eV": 0.89}, "shares_at_the_fermi_level_percent": {"La 5d": 59, "La 4f": 6, "Au 5d": 4, "Pd 4d": 4, "the rest": 27}, "states_at_the_fermi_level_per_eV_per_atom_of_its_element": {"La 5d": 1.02, "La 4f": 0.11, "Pd 4d": 0.14, "Au 5d": 0.059}}, "ground_state": {"method": "r²SCAN", "program": "our DFT code", "energy_above_hull_meV_per_atom": 32, "magnetic_order": "none"}, "notes_on_the_results": {"notes": ["Within 1.5 eV of the Fermi level the density of states, per eV and atom and averaged over about 0.1 eV, is highest (1.36) at the upper end of that range. Within 1.5 eV of the Fermi level it is lowest (0.25) at −1.00 eV."]}, "run_times": {"this_property": ["Our DFT code, r²SCAN single point with density of states (11 atoms, 180 k-points, 1,224-point k-mesh for the density of states): 50 s on 16 vCPUs (AMD EPYC)."]}}